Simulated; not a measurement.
{"formula": "Rb3AlS3", "space_group": "C2/m", "property": "effective masses", "method": {"name": "r²SCAN+rVV10 without spin–orbit coupling or phonons, as the bare bands' conductivity masses, averaged over each edge's carriers at 300 K", "program": "The DFT code and BoltzTraP2 26.3.1", "known_error": "We have no test on bands as narrow as its holes', whose masses depend strongly on the functional, and whose real carriers often hop as small polarons, while in our tests the electrons' masses of 12 semiconductors were 8% off HSE06's."}, "notes": ["A carrier's mass is the harmonic mean over directions.", "The distance to the next band is the least at one k-point, among the states within 0.1 eV of the edge.", "A density-of-states mass gives the effective density of states at 300 K, and can lie under the conductivity mass where a band isn't parabolic.", "Coordinates of k are in the reciprocal axes of the conventional cell.", "The remaining notes are on the crystal's structure and ground state.", "The gap in r²SCAN+rVV10 is typically 20 to 30% too narrow, by our tests."], "structure": {"cell": {"a": 8.707, "b": 13.052, "c": 7.788, "beta": 103.65}, "sites": [["Rb", "4g", 0, 0.1789, 0], ["Rb", "4h", 0, 0.2599, 0.5], ["Rb", "4i", 0.3866, 0, 0.1472], ["Al", "4i", 0.1611, 0, 0.6476], ["S", "4i", 0.1028, 0, 0.3416], ["S", "8j", 0.2141, 0.3599, 0.2284]], "relaxed_in": "r²SCAN+rVV10", "starting_structure": "a calculated one, made by putting other elements into a structure from the Materials Project or the Crystallography Open Database and relaxing it with the learned potential PET-OMat"}, "values": {"electron_mass_mₑ": 0.38, "electron_masses_by_direction_mₑ": {"along [101]": 0.37, "across that direction": 0.38}, "electron_density_of_states_mass_mₑ": 0.37, "effective_density_of_conduction_states_at_300_K_per_cm3": 5.6e+18, "conduction_bottom_at": "Γ", "distance_to_the_next_conduction_band_eV": 1.3, "hole_mass_mₑ": 6.9, "hole_masses_by_direction_mₑ": {"at 3° from the normal to the bc plane": 5.8, "along b": 6.0, "at 3° from c": 10}, "hole_density_of_states_mass_mₑ": 5.6, "effective_density_of_valence_states_at_300_K_per_cm3": 3.3e+20, "valence_top_at": "zone-boundary point k = (0, 1, 0)", "distance_to_the_next_valence_band_eV": 0.01}, "ground_state": {"method": "r²SCAN+rVV10", "program": "dft", "energy_above_hull_meV_per_atom": 0, "magnetic_order": "none"}, "run_times": {"this_property": ["r²SCAN+rVV10 single point with band energies, 6 runs (14 atoms, 3×3×3 k-mesh): from 7 s (bands at 41 k-points) to 19 s (bands at 320 k-points) on 16 vCPUs (AMD EPYC), summing to 70 s.", "BoltzTraP2, band interpolation and Boltzmann transport (14 atoms, 7 bands, 380 irreducible k-points): 21 s on 4 vCPUs (AMD EPYC).", "Together these used 20 vCPU-minutes."]}}